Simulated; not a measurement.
{"property": "hyperfine couplings of a paramagnetic defect, as ESR and ENDOR would see them", "host": "polar orthorhombic HfO₂", "formula": "HfO2", "defect": "Mg on a site of Hf next to a vacancy of O", "symbol": "Mg_Hf–v_O", "charge": -1, "spin_S": "1/2", "lies_on": "site 1 of O's 2 kinds (3 Hf at a mean 2.10 Å in the crystal)", "method": "Every coupling is calculated by DFT, and not measured, in the plane-wave PAW program VASP 6.6.1 (a patched build), with the tensors as in Szász, Hornos, Marsman and Gali (Phys. Rev. B 88, 075202). Each is under its method's name: the screened hybrid HSE06; DD-PBE0, an unscreened hybrid with a share of 1/ε∞ = 0.212 of exact exchange (with ε∞ from r²SCAN in our DFT code); the meta-GGA r²SCAN; or the GGA PBEsol. With less exact exchange a trapped carrier tends to spread further. The cell has 144 sites, on r²SCAN's lattice from our DFT code, with the Γ point alone, a cutoff of 405 eV and the PAW files Hf_sv, Mg_pv and O. The starting structure and the spin came from an earlier search over sites, shapes and spins, in r²SCAN and HSE06 in our DFT code. HSE06 relaxed it at that spin, aiming at forces under 0.05 eV/Å. Each method was then made self-consistent at that one structure and spin, from HSE06's orbitals. The contact term includes VASP's perturbative term for the core's polarisation at O, which VASP finds with a GGA's potential in every method. It leaves out the frozen core's polarisation at Hf and Mg. No quadrupole coupling is given for Hf, as the field gradient there depends too much on the PAW file or on spin–orbit coupling. The calculation is scalar-relativistic, with no spin–orbit coupling, and so has no g shift and no orbital term. It has no vibrations either. Nuclear spins, moments and abundances are from EasySpin's table, after Stone (IAEA INDC(NDS)-0658 and 0650).", "lab_check": "Couplings of a host's own d metal, or of a guest like it, with spin in its d shell are hardly checked, and may be as poor as those of other transition metals. For transition-metal guests' own nuclei, the method missed its check against 28 measured couplings: HSE06's median error in a coupling's size was 39%, with 8 within 30%. DD-PBE0's was 39%, r²SCAN's 51% and PBEsol's 48%. Even the 16 d³ and d⁵ ions of V to Fe, which have little orbital moment, were all too small in size in HSE06, by 30 to 57%. The 5 d⁷ and d⁸ ions of Co, Ni and Cu, whose orbital term is left out, were all too large, by 15 to 216%. For nuclei other than transition-metal guests' own, the method passed its check against 73 measured couplings of 45 centres: HSE06's median error in a coupling's size was 7%, with 65 within 30%. DD-PBE0's was 7%, r²SCAN's 10% and PBEsol's 19%. HSE06's median error in 16 measured quadrupole couplings' sizes was 8%, and 58 of 71 centres had the point group of their source's model. Signs weren't checked, and many of the measured values were read from abstracts or from others' tables. Another 8 measured centres have no finished calculation.", "known_error": "In tests in HSE06 on a few centres, the largest coupling of the atom with the most spin changed by up to 7% in a cell twice as large (5 centres, in SiC, AlN, Si₃N₄ and HfO₂), by up to 3% with a higher cutoff and finer grids (9 centres), and by under 1% when relaxed further (10). In the first two of those tests, weaker couplings changed by up to 11% and 6%. All of those were at the Γ point. For five more centres in smaller cells of InGaZnO₄, In₂O₃ and ZnO, three of them at a mean-value point, the higher cutoff and finer grids changed none by over 4%. In narrower gaps the spin reaches further, and the errors are larger: for Se⁺ in Si, in PBEsol, 512 sites on a mesh changed the nearest Si's coupling by about 20%, and a weaker one by over a factor of two. Each PAW file was tested on a few small radicals or free ions, against all-electron X2C in PySCF in the same functional, with the coupling's operator by our own code. Each isotope below has VASP's error in a for the worst test with s-like spin, and for the worst with pure p or d spin, whose a comes from polarisation alone, where there was such a test. Those errors are percentages of the all-electron HSE06 value, and a positive one lies on the side away from zero. With p or d spin, much of r²SCAN's and PBEsol's difference from HSE06 in a is this error in the core's treatment, so b and the atoms' spins compare the functionals more fairly. The field gradients weren't tested in that way. Quadrupole couplings of B, Zn, Ga, Ge and In may be somewhat off. Searching 61 defects again, with three times the random moves, found a lower state at 7 of their 183 stable charges (4%).", "definitions": "Couplings are for H = S·A·I, with the state's whole spin S, and include the sign of the isotope's magnetic moment. The isotropic part a is the contact term. The axial part b is half of the dipolar principal value of largest size, so an axial tensor has a + 2b along its axis and a − b across it. At g = 2, 28.0 MHz splits a line by 1 mT. Vzz is the electric field gradient's principal value of largest size, and η is |Vxx − Vyy|/|Vzz|. In the methods other than HSE06, b and Vzz are from the principal values whose axes lie nearest to HSE06's. An atom's spin is the net spin, in electrons, of all the space that is nearer to it than to any other atom, so a vacancy's is shared among its neighbours. The parts by angular momentum are those within its PAW sphere, which misses much of a diffuse orbital and can take in some of a neighbour's. Places are in Å from the defect's middle. They and the axes are in the Cartesian frame of the primitive cell below. A small v is a vacancy.", "notes": ["Spin lies in the d shell of Hf. Except in high-spin d⁵ and octahedral d³, the missing orbital term can change its couplings by up to a factor of three, or even their sign.", "In the search for starts this host's cell held electrons even around isovalent Zr, so a weakly held electron may be partly the host's own."], "structure_in_HSE06": {"in_words": "One Mg lies on a 7-fold site of Hf, with 6 O at 2.10 to 2.47 Å. A 3-fold site of O is empty, 2.20 Å from the Mg.", "atoms_as_element_x_y_z_spin": ["Mg 0.49 0.89 0.43 0.13", "O -1.03 1.80 1.54 0.00", "O 1.64 2.21 1.59 0.00", "O 2.04 -0.24 -0.48 0.04", "O 0.94 -0.20 2.20 0.01", "O 1.50 2.25 -1.00 0.00", "Hf 0.06 -1.91 -2.32 0.25", "Hf -2.32 -1.91 0.33 0.20", "O -1.22 -3.12 -0.99 0.08", "O -1.25 1.85 -1.04 0.03", "O -3.05 -0.20 -0.43 0.04", "O -1.70 -0.89 2.07 0.04", "O 1.38 -2.87 -1.00 0.03", "O -1.69 -0.89 -2.95 0.03"]}, "spin_on_all_atoms_by_element": {"HSE06": {"Hf": 0.5, "Mg": 0.13, "O": 0.37}, "DD-PBE0": {"Hf": 0.5, "Mg": 0.13, "O": 0.38}, "r²SCAN": {"Hf": 0.51, "Mg": 0.12, "O": 0.37}, "PBEsol": {"Hf": 0.5, "Mg": 0.12, "O": 0.38}}, "isotopes": {"²⁵Mg": {"I": "5/2", "γ/2π_MHz/T": -2.608, "Q_barn": 0.199, "natural_abundance_percent": 10.0, "tests_on_radicals": {"with s-like spin": {"all_electron_a_in_HSE06_MHz": -177, "VASP's_error_percent": {"HSE06": 0, "r²SCAN": -6, "PBEsol": 0}}, "VASP's_error_in_b_in_HSE06_percent": 1}}, "¹⁷⁷Hf": {"I": "7/2", "γ/2π_MHz/T": 1.728, "Q_barn": 3.37, "natural_abundance_percent": 18.6, "tests_on_radicals": {"with pure d spin": "none", "with s-like spin": {"all_electron_a_in_HSE06_MHz": 511, "VASP's_error_percent": {"HSE06": 10, "r²SCAN": 10, "PBEsol": 12}}, "VASP's_error_in_b_in_HSE06_percent": -7}}, "¹⁷O": {"I": "5/2", "γ/2π_MHz/T": -5.774, "Q_barn": -0.0256, "natural_abundance_percent": 0.038, "tests_on_radicals": {"with s-like spin": {"all_electron_a_in_HSE06_MHz": -275, "VASP's_error_percent": {"HSE06": 3, "r²SCAN": 15, "PBEsol": 6}}, "with pure p spin": {"all_electron_a_in_HSE06_MHz": -58.8, "VASP's_error_percent": {"HSE06": 5, "r²SCAN": 69, "PBEsol": 19}}, "VASP's_error_in_b_in_HSE06_percent": 2}}}, "about_the_shells": "No symmetry was imposed on the runs. The approximate point group has those of the crystal's operations that keep the nearby atoms within 0.07 Å (0.2 Å in a flexible network, if its bonds match), and the main spins and their couplings within 15%, in HSE06 or on a mesh if one was run. Spins and tensors are averaged over it, since the supercell and its k-point often have less symmetry than the defect. Where they split like nuclei by more than that, the group found is too low. A shell is the nuclei of one element that lie about as far from the defect's middle and whose principal values match within about 5% of the largest, by symmetry or by chance. Its values are their mean, and its place, neighbours and axis are those of one of them. Only the defect's own atoms, those with the most spin and the most strongly coupled are given, and none that lies nearly as close to the defect's image in the next cell. The values are for one frozen structure, whose spin can be gathered on fewer atoms than ESR finds. A real centre that hops or tunnels between like distortions shows their average, and one on another of the host's sites may differ.", "approximate_point_group": "C1", "shells": [{"nucleus": "²⁵Mg", "count": 1, "role": "the defect's own", "place_Å": "0.49 0.89 0.43", "from_the_nearest_atom_with_the_most_spin_Å": 3.95, "neighbours": "6 O at 2.10 to 2.47 Å", "spin_on_each_atom": {"HSE06": 0.128, "DD-PBE0": 0.128, "r²SCAN": 0.122, "PBEsol": 0.123}, "spin_in_its_sphere_in_HSE06": {"s": 0.005, "p": 0.005, "d": 0.002}, "isotropic_a_MHz": {"HSE06": -13.1, "DD-PBE0": -13.4, "r²SCAN": -12.1, "PBEsol": -15.3}, "axial_b_MHz": {"HSE06": -0.91, "DD-PBE0": -0.92, "r²SCAN": -0.92, "PBEsol": -0.88}, "principal_values_in_HSE06_MHz": [-14.9, -12.2, -12.2], "axis_of_b_in_HSE06": "0.56 0.71 0.42", "quadrupole_coupling_eQVzz/h_MHz": {"HSE06": -7.52, "DD-PBE0": -7.48, "r²SCAN": -7.48, "PBEsol": -7.08}, "η_in_HSE06": 0.64}, {"nucleus": "¹⁷⁷Hf", "count": 1, "role": "the one with the most spin in HSE06", "place_Å": "0.06 -1.91 -2.32", "neighbours": "6 O at 2.02 to 2.20 Å", "spin_on_each_atom": {"HSE06": 0.253, "DD-PBE0": 0.25, "r²SCAN": 0.255, "PBEsol": 0.239}, "spin_in_its_sphere_in_HSE06": {"s": 0.005, "p": 0.006, "d": 0.111}, "isotropic_a_MHz": {"HSE06": 166, "DD-PBE0": 166, "r²SCAN": 170, "PBEsol": 171}, "axial_b_MHz": {"HSE06": 9.75, "DD-PBE0": 9.86, "r²SCAN": 9.09, "PBEsol": 9.69}, "principal_values_in_HSE06_MHz": [185, 157, 154], "axis_of_b_in_HSE06": "-0.13 0.69 0.72"}, {"nucleus": "¹⁷⁷Hf", "count": 1, "place_Å": "-2.32 -1.91 0.33", "from_the_nearest_atom_with_the_most_spin_Å": 3.56, "neighbours": "6 O at 2.01 to 2.23 Å", "spin_on_each_atom": {"HSE06": 0.204, "DD-PBE0": 0.202, "r²SCAN": 0.203, "PBEsol": 0.195}, "spin_in_its_sphere_in_HSE06": {"s": 0.003, "p": 0.006, "d": 0.078}, "isotropic_a_MHz": {"HSE06": 101, "DD-PBE0": 101, "r²SCAN": 101, "PBEsol": 103}, "axial_b_MHz": {"HSE06": 10.5, "DD-PBE0": 10.5, "r²SCAN": 10.1, "PBEsol": 10.4}, "principal_values_in_HSE06_MHz": [122, 91.8, 88.8], "axis_of_b_in_HSE06": "0.78 0.53 -0.34"}, {"nucleus": "¹⁷O", "count": 1, "place_Å": "2.04 -0.24 -0.48", "from_the_nearest_atom_with_the_most_spin_Å": 3.18, "neighbours": "2 Hf at 2.00 to 2.08 Å and 1 Mg at 2.12 Å", "spin_on_each_atom": {"HSE06": 0.041, "DD-PBE0": 0.041, "r²SCAN": 0.041, "PBEsol": 0.039}, "spin_in_its_sphere_in_HSE06": {"s": 0.003, "p": 0.014}, "isotropic_a_MHz": {"HSE06": -23.1, "DD-PBE0": -23.1, "r²SCAN": -24.6, "PBEsol": -22.0}, "core's_part_of_a_in_HSE06_MHz": 2.1, "axial_b_MHz": {"HSE06": -3.07, "DD-PBE0": -3.09, "r²SCAN": -3.47, "PBEsol": -2.71}, "principal_values_in_HSE06_MHz": [-29.3, -20.1, -20.0], "axis_of_b_in_HSE06": "0.98 0.21 0.07", "quadrupole_coupling_eQVzz/h_MHz": {"HSE06": 1.01, "DD-PBE0": 0.97, "r²SCAN": 0.92, "PBEsol": 0.84}, "η_in_HSE06": 0.91}, {"nucleus": "¹⁷O", "count": 1, "place_Å": "-1.22 -3.12 -0.99", "from_the_nearest_atom_with_the_most_spin_Å": 2.2, "neighbours": "4 Hf at 2.10 to 2.32 Å", "spin_on_each_atom": {"HSE06": 0.076, "DD-PBE0": 0.076, "r²SCAN": 0.075, "PBEsol": 0.071}, "spin_in_its_sphere_in_HSE06": {"s": 0.002, "p": 0.018}, "isotropic_a_MHz": {"HSE06": -17.9, "DD-PBE0": -17.7, "r²SCAN": -20.8, "PBEsol": -15.1}, "core's_part_of_a_in_HSE06_MHz": 2.99, "axial_b_MHz": {"HSE06": -4.7, "DD-PBE0": -4.71, "r²SCAN": -5.05, "PBEsol": -4.3}, "principal_values_in_HSE06_MHz": [-27.3, -13.4, -13.1], "axis_of_b_in_HSE06": "0.51 0.80 0.31", "quadrupole_coupling_eQVzz/h_MHz": {"HSE06": -1.02, "DD-PBE0": -1.03, "r²SCAN": -1.11, "PBEsol": -1.03}, "η_in_HSE06": 0.84}, {"nucleus": "¹⁷⁷Hf", "count": 1, "place_Å": "-2.59 -4.22 -2.23", "from_the_nearest_atom_with_the_most_spin_Å": 3.52, "neighbours": "7 O at 2.04 to 2.27 Å", "spin_on_each_atom": {"HSE06": 0.006, "DD-PBE0": 0.007, "r²SCAN": 0.007, "PBEsol": 0.009}, "spin_in_its_sphere_in_HSE06": {"s": 0.001, "d": 0.005}, "isotropic_a_MHz": {"HSE06": 22.1, "DD-PBE0": 22.5, "r²SCAN": 22.1, "PBEsol": 25.6}, "axial_b_MHz": {"HSE06": 0.58, "DD-PBE0": 0.59, "r²SCAN": 0.58, "PBEsol": 0.59}, "principal_values_in_HSE06_MHz": [23.3, 21.9, 21.2], "axis_of_b_in_HSE06": "0.83 0.43 0.35"}, {"nucleus": "¹⁷O", "count": 1, "place_Å": "-1.25 1.85 -1.04", "from_the_nearest_atom_with_the_most_spin_Å": 4.18, "neighbours": "3 Hf at 2.06 to 2.15 Å and 1 Mg at 2.47 Å", "spin_on_each_atom": {"HSE06": 0.026, "DD-PBE0": 0.026, "r²SCAN": 0.026, "PBEsol": 0.026}, "spin_in_its_sphere_in_HSE06": {"s": 0.002, "p": 0.008}, "isotropic_a_MHz": {"HSE06": -14.9, "DD-PBE0": -15.0, "r²SCAN": -16.3, "PBEsol": -15.2}, "core's_part_of_a_in_HSE06_MHz": 1.08, "axial_b_MHz": {"HSE06": -1.72, "DD-PBE0": -1.73, "r²SCAN": -2.02, "PBEsol": -1.49}, "principal_values_in_HSE06_MHz": [-18.3, -13.2, -13.1], "axis_of_b_in_HSE06": "-0.50 0.86 -0.10", "quadrupole_coupling_eQVzz/h_MHz": {"HSE06": -1.22, "DD-PBE0": -1.23, "r²SCAN": -1.33, "PBEsol": -1.25}, "η_in_HSE06": 0.66}, {"nucleus": "¹⁷O", "count": 1, "place_Å": "-3.65 -2.88 1.57", "from_the_nearest_atom_with_the_most_spin_Å": 5.46, "neighbours": "4 Hf at 2.06 to 2.25 Å", "spin_on_each_atom": {"HSE06": 0.011, "DD-PBE0": 0.011, "r²SCAN": 0.012, "PBEsol": 0.012}, "spin_in_its_sphere_in_HSE06": {"s": 0.001, "p": 0.007}, "isotropic_a_MHz": {"HSE06": -11.9, "DD-PBE0": -11.8, "r²SCAN": -12.4, "PBEsol": -11.6}, "core's_part_of_a_in_HSE06_MHz": 1.03, "axial_b_MHz": {"HSE06": -1.61, "DD-PBE0": -1.63, "r²SCAN": -1.75, "PBEsol": -1.6}, "principal_values_in_HSE06_MHz": [-15.1, -10.3, -10.2], "axis_of_b_in_HSE06": "-0.46 -0.55 0.70", "quadrupole_coupling_eQVzz/h_MHz": {"HSE06": -1.17, "DD-PBE0": -1.17, "r²SCAN": -1.18, "PBEsol": -1.11}, "η_in_HSE06": 0.5}], "agreement_between_methods": {"about": "Each is against HSE06. The overlap is 1 − Σ|s − s′|/Σ(|s| + |s′|) over all atoms, and is 1 where their spins are the same. The counts and the mean are over the shells above that have a principal value of 5 MHz or more in HSE06, and the mean is of the changes' sizes, in the principal value whose axis lies nearest to that of HSE06's largest. DD-PBE0 has nearly HSE06's share of exact exchange in this host, so their agreement is little test.", "DD-PBE0": {"overlap_of_the_atoms'_spins": 1.0, "shells_with_the_same_sign_of_a": "8 of 8", "same_strongest_shell": true, "mean_change_in_the_largest_principal_value_percent": 1}, "r²SCAN": {"overlap_of_the_atoms'_spins": 0.99, "shells_with_the_same_sign_of_a": "8 of 8", "same_strongest_shell": true, "mean_change_in_the_largest_principal_value_percent": 6}, "PBEsol": {"overlap_of_the_atoms'_spins": 0.96, "shells_with_the_same_sign_of_a": "8 of 8", "same_strongest_shell": true, "mean_change_in_the_largest_principal_value_percent": 7}}, "host_crystal": {"space_group": "Pca2_1", "primitive_cell_Å": ["0.0000 5.0301 0.0000", "0.0000 0.0000 5.0588", "5.2461 0.0000 0.0000"], "supercell_matrix": [[-2, 1, -1], [1, -2, -1], [-1, -2, 1]], "nearest_image_Å": 12.4}, "run_times": ["a rough start in PBEsol or PBEsol+U, an HSE06 relaxation, and the couplings in HSE06 and then in the three other methods, in VASP (143 atoms): 6,287 s on 16 vCPUs (AMD EPYC)."]}